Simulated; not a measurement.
{"material": "VB on CdZnTe₂(001)", "family": "metallic compounds on III–V and II–VI semiconductors", "design": {"semiconductor": "CdZnTe2", "face": "(001)", "contact": "VB"}, "name": "VB on CdZnTe₂(001)", "semiconductor": "CdZnTe2", "semiconductor_face": "(001)", "contact": "VB", "contact_structure": "relaxed from COD 2107291", "contact_space_group": "Cmcm", "spin": "none, so any magnetic order is left out", "terminating_element": null, "segregated_element": null, "method": "Periodic cells of alternating semiconductor and contact, each with two interfaces and its own orientation of the contact, which takes the strain. The learned potential PET-MAD chose each cell's endings and arrangement. Our DFT code then relaxed all but the semiconductor's middle in r²SCAN (PAW, 480 eV). A barrier joins r²SCAN's Fermi level to the bulk's HSE06 band edges through the electrostatic potential in that middle, with spin–orbit coupling in the valence edge. It and the interface energy are means of the cell's two interfaces. The interface energy is against the bulk semiconductor and the strained contact, whose strain energy is the learned potential's, at the chemical potentials given, which are in the middle of any range that is left free, and against the pure element for any added atoms. That with no reservoir has each cell at the potentials that favour it least, of those that the two crystals allow with the difference between the two mixed elements held as given. A relaxation has settled once its forces are under 0.12 eV/Å and the next step promises under 0.03 eV, or once they are under 0.35 eV/Å and two steps have gained under 0.03 eV.", "check_against_measurements": {"summary": "This method failed its comparison with measurements on such contacts. Against 47 published barriers of cleanly laid contacts on III–V crystals, nearly all pure metals and two on an antimony-covered face, it was 0.30 eV off (root mean square), and 0.19 eV too low on average. The difference between two contacts on one crystal was 0.22 eV off, which is worse than the 0.17 eV of predicting none, though the difference between two semiconductors under one metal did beat that. These compounds, the ordered alloys and interface energies are unchecked. So these values are this method's, and aren't known to be a real contact's.", "properties": {}}, "notes": ["with one cell, the barrier is that of the arrangement found, and another search could give a different one", "every interface is clean and at 0 K; the search lets the outer 3 to 4 Å of each crystal mix, which for a reactive metal can take up most or all of the contact, as that may be only 11 Å thick", "the search is short and can miss the lowest arrangement, and the barriers have no image lowering or band bending", "the k-mesh is shifted to leave out the zone's centre, so states at a band's very edge aren't sampled; a negative barrier means that the Fermi level lies in the band, and its size is rough", "VASP supplied the band edges' small steps from the k-mesh to the true extrema, and the spin–orbit shift", "the two mixed elements' chemical potentials differ as the energies of formation of CdTe and ZnTe do, or as nearly as the contact allows", "CdZnTe₂ is an ordered crystal, which stands for the alloy with equal parts", "a parent compound's calculated gap is 0.2 to 0.4 eV too narrow, so this crystal's is probably narrower than the real alloy's", "the comparison with measurements above has no II–VI crystal; in a separate one, electron barriers on ZnS, ZnTe and CdTe were nearly 0.4 eV too low"], "caution": "Some of these results are doubtful; see the notes after them.", "electron_barrier_eV": 0.53, "hole_barrier_eV": 0.95, "hse06_band_gap_eV": 1.48, "interface_energy_J_per_m2": 2.36, "interface_energy_with_no_reservoir_J_per_m2": 2.63, "values_are": "means over the cells", "cells_without_a_result": 0, "barrier_standard_error_eV": 0.52, "barrier_standard_error_is": "from the difference between a cell's two interfaces", "chemical_potentials_against_the_elements_eV": {"Cd": -0.56, "Zn": -0.56, "Te": -0.56, "V": -0.92, "B": -0.92}, "cells": [{"contact_face": "(010)", "contact_strains_percent": [0.7, -1.7], "area_angstrom2": 79.8, "formula": "B72Cd17Te37V72Zn15", "electron_barrier_eV": 0.53, "hole_barrier_eV": 0.95, "interface_energy_J_per_m2": 2.36, "rough_electron_barriers_at_the_semiconductors_upper_and_lower_faces_from_the_field_in_its_middle_eV": [1.05, 0.01], "k_mesh": [4, 4, 1], "largest_force_eV_per_angstrom": 0.109, "relaxation_settled": true, "thickest_mixed_layer_angstrom": 0.0, "contact_atoms": 144, "contact_atoms_over_3.6_angstrom_from_the_semiconductors": 113, "structure_from_the_learned_potential": {"lattice_angstrom": [[8.936, 0.0, 0.0], [0.0, 8.936, 0.0], [1.618, -2.814, 44.276]], "species": ["V", "V", "V", "V", "V", "V", "V", "V", "V", "B", "B", "B", "B", "B", "B", "B", "B", "B", "B", "B", "B", "B", "B", "B", "B", "B", "B", "V", "V", "V", "V", "V", "V", "V", "V", "V", "Te", "Te", "Te", "Te", "Te", "Cd", "Cd", "Cd", "Cd", "Te", "Te", "Te", "Te", "Zn", "Zn", "Zn", "Zn", "Te", "Te", "Te", "Te", "Cd", "Cd", "Cd", "Cd", "Te", "Te", "Te", "Te", "Zn", "Zn", "Zn", "Zn", "Te", "Te", "Te", "Te", "Cd", "Cd", "Cd", "Cd", "Te", "Te", "Te", "Te", "Zn", "Zn", "Zn", "Zn", "Te", "Te", "Te", "Te", "Cd", "Cd", "Cd", "Cd", "Te", "Te", "Te", "Te", "Zn", "Zn", "Te", "Cd", "Te", "Te", "Te", "Zn", "V", "V", "V", "V", "V", "V", "V", "V", "V", "B", "B", "B", "B", "B", "B", "B", "B", "B", "B", "B", "B", "B", "B", "B", "B", "B", "B", "V", "V", "V", "V", "V", "V", "V", "V", "V", "V", "V", "V", "V", "V", "V", "V", "V", "V", "B", "B", "B", "B", "B", "B", "B", "B", "B", "B", "B", "B", "B", "B", "B", "B", "B", "B", "V", "V", "V", "V", "V", "V", "V", "V", "V", "V", "V", "V", "V", "V", "V", "V", "V", "V", "B", "B", "B", "B", "B", "B", "B", "B", "B", "B", "B", "B", "B", "B", "B", "B", "B", "B", "V", "V", "V", "V", "V", "V", "V", "V", "V"], "cartesian_positions_angstrom": [[5.382, 2.742, -17.546], [2.402, 2.733, -17.54], [8.359, 5.716, -17.545], [8.363, 8.712, -17.531], [8.36, 2.74, -17.518], [5.375, 8.695, -17.521], [2.408, 5.729, -17.532], [5.376, 5.724, -17.526], [2.409, 8.698, -17.496], [0.905, 4.238, -16.854], [6.879, 1.262, -16.826], [3.894, 4.219, -16.852], [3.883, 1.265, -16.818], [6.858, 7.211, -16.849], [6.871, 4.227, -16.837], [0.929, 7.208, -16.83], [0.914, 1.251, -16.803], [3.892, 7.201, -16.775], [8.364, 7.208, -15.971], [5.377, 1.266, -15.946], [2.405, 4.228, -15.957], [5.371, 4.222, -15.913], [2.405, 1.279, -15.833], [8.356, 4.227, -15.849], [8.362, 1.274, -15.813], [5.371, 7.199, -15.819], [2.408, 7.184, -15.815], [0.936, 2.788, -15.194], [6.882, 8.69, -15.194], [6.825, 2.768, -15.132], [0.901, 5.705, -15.171], [6.888, 5.73, -15.193], [0.912, 8.673, -15.13], [3.908, 2.762, -15.125], [3.891, 5.631, -15.114], [3.89, 8.742, -15.11], [8.262, 7.214, -13.384], [5.592, 1.132, -13.3], [2.223, 4.264, -13.188], [5.87, 4.628, -12.984], [2.346, 8.801, -12.789], [2.26, 2.121, -11.104], [6.603, 2.52, -10.938], [2.28, 6.519, -11.138], [6.826, 6.382, -10.87], [8.923, 2.236, -9.401], [4.382, 2.292, -9.258], [0.137, 6.645, -9.257], [4.485, 6.72, -9.34], [0.0, -0.003, -7.831], [0.012, 4.428, -7.8], [4.466, 0.011, -7.82], [4.459, 4.537, -7.801], [6.702, 8.936, -6.376], [6.702, 4.468, -6.376], [2.234, 0.0, -6.376], [2.234, 4.468, -6.376], [6.702, 6.702, -4.653], [6.702, 2.234, -4.653], [2.234, 6.702, -4.653], [2.234, 2.234, -4.653], [8.936, 6.702, -2.929], [0.0, 2.234, -2.929], [4.468, 6.702, -2.929], [4.468, 2.234, -2.929], [0.0, 0.0, -1.464], [0.0, 4.468, -1.464], [4.468, 0.0, -1.464], [4.468, 4.468, -1.464], [6.702, 8.936, 0.0], [6.702, 4.468, 0.0], [2.234, 0.0, 0.0], [2.234, 4.468, 0.0], [6.702, 6.702, 1.724], [6.702, 2.234, 1.724], [2.234, 6.702, 1.724], [2.234, 2.234, 1.724], [8.936, 6.702, 3.447], [0.0, 2.234, 3.447], [4.468, 6.702, 3.447], [4.468, 2.234, 3.447], [0.0, 0.0, 4.912], [0.0, 4.468, 4.912], [4.468, 0.0, 4.912], [4.468, 4.468, 4.912], [6.702, 8.936, 6.376], [6.702, 4.468, 6.376], [2.234, 0.0, 6.376], [2.234, 4.468, 6.376], [6.698, 6.687, 8.126], [6.703, 2.231, 8.096], [2.171, 6.696, 8.106], [2.435, 2.241, 8.091], [4.412, 6.662, 9.744], [4.562, 2.489, 9.865], [0.089, 2.322, 9.79], [8.91, 6.399, 10.019], [8.817, 8.86, 10.636], [4.626, 0.083, 10.694], [6.804, 0.157, 12.378], [8.346, 3.057, 12.541], [2.471, 8.621, 12.747], [2.592, 3.182, 12.804], [5.466, 5.765, 12.898], [8.617, 5.888, 12.906], [6.966, 7.41, 14.635], [3.921, 1.403, 14.649], [1.151, 1.404, 14.656], [1.04, 4.39, 14.695], [7.007, 4.38, 14.697], [7.002, 1.42, 14.701], [3.999, 7.366, 14.714], [1.074, 7.378, 14.721], [4.014, 4.391, 14.738], [5.5, 2.882, 15.358], [8.509, 8.873, 15.369], [5.483, 8.876, 15.388], [8.481, 5.902, 15.389], [2.528, 5.881, 15.396], [8.505, 2.878, 15.394], [5.504, 5.892, 15.469], [2.533, 2.894, 15.498], [2.534, 8.864, 15.511], [6.998, 8.863, 16.334], [7.003, 5.893, 16.343], [6.999, 2.902, 16.357], [1.038, 2.894, 16.368], [1.036, 5.882, 16.365], [4.028, 2.889, 16.372], [1.036, 8.872, 16.376], [4.023, 8.87, 16.38], [4.012, 5.887, 16.382], [8.484, 7.378, 17.05], [8.486, 4.394, 17.054], [8.49, 1.415, 17.056], [5.511, 1.415, 17.057], [5.512, 4.39, 17.063], [5.512, 7.382, 17.066], [2.531, 4.394, 17.078], [2.529, 7.368, 17.085], [2.532, 1.416, 17.102], [4.022, 8.862, 18.723], [4.022, 5.884, 18.719], [4.021, 2.906, 18.72], [1.04, 8.861, 18.72], [1.038, 5.885, 18.712], [1.04, 2.906, 18.72], [6.998, 8.866, 18.704], [6.999, 5.884, 18.709], [6.999, 2.903, 18.705], [2.53, 7.372, 19.405], [2.53, 4.394, 19.403], [2.53, 1.416, 19.41], [8.486, 7.373, 19.394], [8.487, 4.395, 19.393], [8.486, 1.416, 19.396], [5.51, 7.373, 19.398], [5.51, 4.395, 19.396], [5.51, 1.416, 19.398], [4.021, 7.373, 20.404], [4.021, 4.396, 20.403], [4.021, 1.417, 20.405], [1.04, 7.372, 20.402], [1.04, 4.396, 20.4], [1.04, 1.417, 20.404], [6.999, 7.374, 20.396], [6.999, 4.395, 20.396], [6.999, 1.416, 20.397], [2.532, 5.884, 21.087], [2.532, 2.907, 21.087], [2.532, 8.862, 21.088], [8.488, 5.885, 21.084], [8.488, 2.907, 21.084], [8.488, 8.862, 21.084], [5.512, 5.884, 21.085], [5.512, 2.907, 21.084], [5.512, 8.863, 21.085], [4.021, 7.372, 22.732], [4.021, 4.397, 22.733], [4.021, 1.417, 22.731], [1.042, 7.373, 22.732], [1.042, 4.397, 22.731], [1.042, 1.417, 22.731], [6.999, 7.372, 22.73], [6.999, 4.396, 22.731], [6.999, 1.418, 22.729], [2.532, 5.885, 23.42], [2.532, 2.907, 23.415], [2.531, 8.86, 23.415], [8.488, 5.885, 23.416], [8.488, 2.906, 23.413], [8.489, 8.862, 23.414], [5.509, 5.882, 23.419], [5.51, 2.909, 23.415], [5.51, 8.861, 23.414], [4.021, 5.885, 24.426], [4.021, 2.908, 24.416], [4.02, 8.862, 24.414], [1.042, 5.885, 24.418], [1.042, 2.908, 24.413], [1.042, 8.862, 24.418], [6.998, 5.885, 24.42], [6.998, 2.908, 24.416], [6.999, 8.862, 24.411], [2.536, 4.397, 25.102], [2.532, 1.416, 25.095], [2.533, 7.375, 25.11], [8.488, 4.396, 25.098], [8.489, 1.417, 25.097], [8.49, 7.374, 25.101], [5.51, 4.397, 25.112], [5.511, 1.418, 25.092], [5.51, 7.372, 25.102]]}, "structure_relaxed_in_r2scan": {"lattice_angstrom": [[8.936, 0.0, 0.0], [0.0, 8.936, 0.0], [1.62, -2.813, 44.293]], "species": ["V", "V", "V", "V", "V", "V", "V", "V", "V", "B", "B", "B", "B", "B", "B", "B", "B", "B", "B", "B", "B", "B", "B", "B", "B", "B", "B", "V", "V", "V", "V", "V", "V", "V", "V", "V", "Te", "Te", "Te", "Te", "Te", "Cd", "Cd", "Cd", "Cd", "Te", "Te", "Te", "Te", "Zn", "Zn", "Zn", "Zn", "Te", "Te", "Te", "Te", "Cd", "Cd", "Cd", "Cd", "Te", "Te", "Te", "Te", "Zn", "Zn", "Zn", "Zn", "Te", "Te", "Te", "Te", "Cd", "Cd", "Cd", "Cd", "Te", "Te", "Te", "Te", "Zn", "Zn", "Zn", "Zn", "Te", "Te", "Te", "Te", "Cd", "Cd", "Cd", "Cd", "Te", "Te", "Te", "Te", "Zn", "Zn", "Te", "Cd", "Te", "Te", "Te", "Zn", "V", "V", "V", "V", "V", "V", "V", "V", "V", "B", "B", "B", "B", "B", "B", "B", "B", "B", "B", "B", "B", "B", "B", "B", "B", "B", "B", "V", "V", "V", "V", "V", "V", "V", "V", "V", "V", "V", "V", "V", "V", "V", "V", "V", "V", "B", "B", "B", "B", "B", "B", "B", "B", "B", "B", "B", "B", "B", "B", "B", "B", "B", "B", "V", "V", "V", "V", "V", "V", "V", "V", "V", "V", "V", "V", "V", "V", "V", "V", "V", "V", "B", "B", "B", "B", "B", "B", "B", "B", "B", "B", "B", "B", "B", "B", "B", "B", "B", "B", "V", "V", "V", "V", "V", "V", "V", "V", "V"], "cartesian_positions_angstrom": [[5.376, 2.736, -17.562], [2.392, 2.723, -17.553], [8.352, 5.712, -17.564], [8.356, 8.707, -17.555], [8.359, 2.734, -17.534], [5.374, 8.682, -17.549], [2.402, 5.73, -17.55], [5.373, 5.718, -17.534], [2.406, 8.686, -17.517], [0.9, 4.24, -16.868], [6.879, 1.254, -16.849], [3.89, 4.217, -16.858], [3.882, 1.244, -16.834], [6.851, 7.207, -16.86], [6.866, 4.224, -16.843], [0.919, 7.208, -16.84], [0.913, 1.242, -16.819], [3.885, 7.194, -16.774], [8.354, 7.199, -15.976], [5.378, 1.25, -15.971], [2.402, 4.227, -15.974], [5.363, 4.207, -15.907], [2.409, 1.265, -15.859], [8.356, 4.227, -15.871], [8.361, 1.267, -15.844], [5.369, 7.202, -15.842], [2.397, 7.178, -15.846], [0.955, 2.78, -15.228], [6.867, 8.696, -15.188], [6.82, 2.753, -15.144], [0.894, 5.703, -15.169], [6.869, 5.719, -15.18], [0.918, 8.676, -15.139], [3.891, 2.741, -15.143], [3.89, 5.617, -15.102], [3.887, 8.73, -15.106], [8.291, 7.232, -13.425], [5.533, 1.176, -13.353], [2.228, 4.242, -13.206], [5.912, 4.719, -12.892], [2.35, 8.766, -12.774], [2.294, 2.11, -11.108], [6.602, 2.495, -10.991], [2.278, 6.473, -11.132], [6.844, 6.423, -10.855], [8.926, 2.234, -9.416], [4.403, 2.303, -9.239], [0.14, 6.651, -9.231], [4.482, 6.742, -9.32], [-0.001, 0.014, -7.841], [0.006, 4.416, -7.813], [4.465, 0.024, -7.826], [4.461, 4.548, -7.808], [6.702, 8.936, -6.376], [6.702, 4.468, -6.376], [2.234, 0.0, -6.376], [2.234, 4.468, -6.376], [6.702, 6.702, -4.653], [6.702, 2.234, -4.653], [2.234, 6.702, -4.653], [2.234, 2.234, -4.653], [8.936, 6.702, -2.929], [0.0, 2.234, -2.929], [4.468, 6.702, -2.929], [4.468, 2.234, -2.929], [0.0, 0.0, -1.464], [0.0, 4.468, -1.464], [4.468, 0.0, -1.464], [4.468, 4.468, -1.464], [6.702, 8.936, 0.0], [6.702, 4.468, 0.0], [2.234, 0.0, 0.0], [2.234, 4.468, 0.0], [6.702, 6.702, 1.724], [6.702, 2.234, 1.724], [2.234, 6.702, 1.724], [2.234, 2.234, 1.724], [8.936, 6.702, 3.447], [0.0, 2.234, 3.447], [4.468, 6.702, 3.447], [4.468, 2.234, 3.447], [0.0, 0.0, 4.912], [0.0, 4.468, 4.912], [4.468, 0.0, 4.912], [4.468, 4.468, 4.912], [6.702, 8.936, 6.376], [6.702, 4.468, 6.376], [2.234, 0.0, 6.376], [2.234, 4.468, 6.376], [6.713, 6.694, 8.138], [6.716, 2.227, 8.09], [2.16, 6.709, 8.111], [2.441, 2.236, 8.092], [4.415, 6.68, 9.73], [4.575, 2.524, 9.839], [0.096, 2.351, 9.769], [8.919, 6.43, 9.973], [8.762, 8.885, 10.585], [4.66, 0.111, 10.66], [6.824, 0.172, 12.395], [8.2, 3.135, 12.509], [2.508, 8.606, 12.769], [2.569, 3.187, 12.818], [5.466, 5.781, 12.923], [8.624, 5.928, 13.001], [6.976, 7.396, 14.642], [3.895, 1.4, 14.626], [1.155, 1.394, 14.665], [1.036, 4.377, 14.688], [7.003, 4.375, 14.704], [7.012, 1.428, 14.709], [3.998, 7.352, 14.708], [1.059, 7.382, 14.71], [4.013, 4.377, 14.736], [5.499, 2.886, 15.395], [8.504, 8.862, 15.385], [5.481, 8.856, 15.404], [8.484, 5.886, 15.396], [2.526, 5.87, 15.415], [8.506, 2.882, 15.407], [5.501, 5.885, 15.483], [2.527, 2.887, 15.512], [2.532, 8.858, 15.521], [6.997, 8.859, 16.333], [7.003, 5.881, 16.352], [7.0, 2.904, 16.365], [1.033, 2.896, 16.38], [1.033, 5.874, 16.361], [4.027, 2.883, 16.381], [1.031, 8.86, 16.383], [4.023, 8.857, 16.38], [4.012, 5.878, 16.392], [8.48, 7.366, 17.066], [8.483, 4.391, 17.072], [8.484, 1.412, 17.066], [5.509, 1.409, 17.06], [5.509, 4.384, 17.083], [5.512, 7.372, 17.085], [2.53, 4.387, 17.092], [2.525, 7.36, 17.09], [2.526, 1.406, 17.112], [4.02, 8.856, 18.731], [4.018, 5.878, 18.732], [4.019, 2.9, 18.733], [1.036, 8.857, 18.729], [1.036, 5.877, 18.723], [1.038, 2.899, 18.731], [6.996, 8.857, 18.712], [6.997, 5.881, 18.721], [6.996, 2.9, 18.715], [2.527, 7.369, 19.412], [2.528, 4.389, 19.414], [2.528, 1.41, 19.417], [8.485, 7.368, 19.404], [8.484, 4.39, 19.406], [8.484, 1.411, 19.404], [5.508, 7.369, 19.408], [5.507, 4.39, 19.409], [5.508, 1.41, 19.404], [4.018, 7.368, 20.413], [4.018, 4.39, 20.415], [4.02, 1.411, 20.412], [1.038, 7.368, 20.412], [1.037, 4.39, 20.411], [1.037, 1.411, 20.411], [6.996, 7.37, 20.404], [6.997, 4.39, 20.406], [6.996, 1.411, 20.407], [2.528, 5.879, 21.091], [2.529, 2.903, 21.096], [2.528, 8.857, 21.096], [8.484, 5.88, 21.092], [8.484, 2.902, 21.091], [8.484, 8.859, 21.091], [5.509, 5.88, 21.094], [5.508, 2.9, 21.092], [5.508, 8.859, 21.093], [4.019, 7.368, 22.736], [4.018, 4.393, 22.737], [4.017, 1.412, 22.732], [1.039, 7.371, 22.735], [1.039, 4.392, 22.731], [1.039, 1.411, 22.733], [6.995, 7.368, 22.731], [6.996, 4.39, 22.734], [6.995, 1.413, 22.734], [2.53, 5.881, 23.419], [2.528, 2.903, 23.416], [2.528, 8.858, 23.416], [8.485, 5.88, 23.414], [8.485, 2.903, 23.412], [8.487, 8.859, 23.414], [5.506, 5.879, 23.419], [5.508, 2.903, 23.416], [5.506, 8.858, 23.417], [4.018, 5.88, 24.426], [4.018, 2.902, 24.418], [4.019, 8.859, 24.418], [1.039, 5.881, 24.417], [1.039, 2.903, 24.414], [1.04, 8.86, 24.421], [6.996, 5.88, 24.418], [6.996, 2.903, 24.42], [6.996, 8.857, 24.414], [2.529, 4.392, 25.102], [2.528, 1.415, 25.098], [2.528, 7.368, 25.11], [8.485, 4.393, 25.099], [8.484, 1.415, 25.1], [8.487, 7.369, 25.098], [5.506, 4.391, 25.113], [5.51, 1.413, 25.099], [5.508, 7.368, 25.101]]}}], "notes_on_the_results": {"notes": ["in cell 1 the two interfaces together are rich in the semiconductor's anions, as the search could choose among a face's endings and add atoms; a real contact with fewer to draw on could have another barrier", "at electron barriers under 0.16 eV the Fermi level is inside r²SCAN's own conduction band, whose electrons may hold the barrier up", "the search could add or remove atoms at the chemical potentials given, as if from a reservoir, and the interface energy includes what that gained; had the two crystals been their only source, with pure elements left over or the alloy's proportions shifted, the same cells would give 2.63 J/m², or less if those elements reacted in turn", "along (001) this ordered alloy is a stack of pure planes, and the search tried only three of each face's four endings, so which parent compound's layer meets the contact, and a surplus of up to a plane, may come from that limit or from only a slight preference"]}, "run_times": ["structure search with the learned potential PET-MAD, 7 runs (88 to 213 atoms): 582 to 1,366 s each on 16 vCPUs (AMD EPYC, Intel Xeon).", "r²SCAN relaxation in our DFT code (213 atoms): 277 s on 16 vCPUs (AMD EPYC).", "r²SCAN single point in our DFT code (213 atoms): 1,137 s on 60 vCPUs (Intel Xeon)."]}